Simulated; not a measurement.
{"formula": "YCuSe2", "space_group": "P3m1", "property": "phonon spectrum", "method": {"name": "harmonic phonons by finite displacements in r²SCAN", "program": "The DFT code for the forces and phonopy 4.13 for the interpolation, with our own scripts for the force constants and sums", "known_error": "In our tests of r²SCAN on insulators without moments, the highest optical frequency at Γ, without any longitudinal shift, was typically 1.3% from the measured one (91 crystals) and the entropy at 298 K 1.2% (62), with nine in ten within about 6 and 4%, but one soft polar mode was 30% too low."}, "notes": ["The force constants are from frozen waves at 8 distinct wavevectors, on a superlattice that is at least 12 Å across.", "The LO–TO splitting is from Born charges and ε∞ found by perturbation theory with r²SCAN.", "The optical frequencies at Γ are without the shift of the longitudinal modes.", "The sums over the modes are given whether or not the crystal survives to each temperature, and leave out anharmonicity and thermal expansion.", "An instability between the calculated wavevectors could be missed, as could a weak one to a uniform strain.", "The Debye temperature is that of a Debye spectrum with the same mean frequency, and can lie far from the usual one, which rests on the sound waves.", "The dispersion's lines are in the reciprocal axes of the conventional cell, and run from Γ up to the wave that doubles the primitive cell. A point with * is interpolated, which is least sure for the lowest branches, and can make a real mode imaginary. At ζ = 0 the longitudinal modes have their shift for that direction.", "The remaining notes are on the crystal's structure and ground state.", "r²SCAN puts Cu's and Ag's filled d levels too high, so such a compound's gap is typically 0.6 to 1.1 eV too narrow, and can close."], "caution": "The crystal's structure or ground state is in some doubt; see the notes after the results.", "structure": {"cell": {"a": 4.08, "c": 6.404}, "sites": [["Y", "1a", 0, 0, 0], ["Cu", "1b", "1/3", "2/3", 0.3844], ["Se", "1b", "1/3", "2/3", 0.7628], ["Se", "1c", "2/3", "1/3", 0.2737]], "relaxed_in": "r²SCAN", "starting_structure": "a calculated one from the Materials Project"}, "values": {"has_imaginary_modes": false, "highest_frequency_cm-1": 249, "optical_frequencies_at_gamma_cm-1": [79, 79, 134, 159, 159, 163, 163, 185, 221], "highest_longitudinal_frequency_at_gamma_cm-1": 246, "frequencies_at_zone_boundary_cm-1": {"A": [34, 34, 79, 79, 97, 117, 154, 154, 167, 167, 173, 249], "L": [66, 70, 90, 98, 106, 139, 160, 170, 176, 180, 194, 218], "M": [68, 84, 90, 90, 111, 136, 159, 171, 175, 176, 197, 227]}, "dispersion_cm-1": {"(ζ, 0, 0)": {"ζ = 0": [0, 0, 0, 79, 80, 134, 159, 160, 163, 185, 221, 222], "ζ = 1/8*": [25, 30, 54, 80, 85, 135, 158, 161, 166, 181, 213, 226], "ζ = 1/4": [50, 53, 82, 89, 100, 139, 154, 159, 171, 179, 203, 228], "ζ = 3/8*": [65, 72, 87, 92, 115, 137, 156, 160, 175, 181, 198, 228], "ζ = 1/2": [68, 84, 90, 90, 111, 136, 159, 171, 175, 176, 197, 227]}, "(ζ, ζ, 0)": {"ζ = 0": [0, 0, 0, 79, 80, 134, 159, 160, 163, 185, 221, 222], "ζ = 1/6*": [50, 70, 83, 92, 104, 141, 148, 164, 176, 179, 202, 225], "ζ = 1/4": [65, 86, 89, 98, 115, 140, 156, 168, 178, 183, 198, 219], "ζ = 1/3*": [67, 86, 95, 96, 122, 143, 160, 167, 183, 183, 197, 214], "ζ = 1/2": [68, 84, 90, 90, 111, 136, 159, 171, 175, 176, 197, 227]}, "(0, 0, ζ)": {"ζ = 0": [0, 0, 0, 79, 79, 139, 159, 159, 163, 163, 187, 246], "ζ = 1/8*": [13, 13, 30, 79, 79, 137, 158, 158, 164, 164, 185, 246], "ζ = 1/4*": [24, 24, 58, 79, 79, 133, 156, 156, 166, 166, 180, 248], "ζ = 3/8*": [31, 31, 79, 79, 83, 125, 154, 154, 167, 167, 175, 249], "ζ = 1/2": [34, 34, 79, 79, 97, 117, 154, 154, 167, 167, 173, 249]}}, "density_of_states": {"bin_width_cm-1": 20, "percent_of_modes": [0, 1, 4, 11, 18, 7, 7, 10, 19, 13, 5, 5, 0]}, "mean_frequency_cm-1": 137, "mean_frequency_by_element_cm-1": {"Y": 141, "Cu": 110, "Se": 149}, "debye_temperature_of_the_mean_frequency_K": 263, "widest_gap_cm-1": 0, "zero_point_energy_meV_per_atom": 25.5, "vibrational_free_energy_meV_per_atom": {"50 K": 25, "100 K": 20, "200 K": -3, "298 K": -37, "600 K": -185, "1000 K": -442}, "vibrational_entropy_J_per_K_mol_atoms": {"50 K": 4.6, "100 K": 14.2, "200 K": 28.6, "298 K": 37.9, "600 K": 55.0, "1000 K": 67.6}, "isochoric_heat_capacity_J_per_K_mol_atoms": {"50 K": 9.2, "100 K": 18.0, "200 K": 22.8, "298 K": 23.9, "600 K": 24.7, "1000 K": 24.9}, "isochoric_specific_heat_at_298_K_J_per_g_K": 0.309, "mean_on_site_force_constant_N_per_m": {"Y": 119, "Cu": 51, "Se": 115}, "rms_displacement_along_one_axis_at_298_K_Å": {"Y": 0.093, "Cu": 0.122, "Se": 0.091}, "rms_displacement_along_one_axis_at_0_K_Å": {"Y": 0.041, "Cu": 0.053, "Se": 0.042}, "rms_displacement_by_axis_at_298_K_Å": {"Y": {"c": 0.102, "perpendicular to c": 0.087}, "Cu": {"c": 0.109, "perpendicular to c": 0.128}, "Se": {"c": 0.088, "perpendicular to c": 0.092}}}, "ground_state": {"method": "r²SCAN", "program": "dft", "energy_above_hull_meV_per_atom": 12, "magnetic_order": "none"}, "notes_on_the_results": {"notes": ["The zone's boundary is listed only where a wave doubles the cell. The softest mode there has 47% of its kinetic energy on Se, 28% on Y and 25% on Cu, and moves the atoms mostly perpendicular to c. Cu moves furthest.", "The spectrum has no gap wider than 6 cm⁻¹.", "The remaining notes are on the crystal's structure and ground state.", "Another structure of this formula, one built by analogy with a form of CuScSe₂, in space group C2/m, lies 9 meV per atom below the crystal."]}, "run_times": {"this_property": ["r²SCAN single point, 29 runs: from 12 s (4 atoms, 288 k-points) to 46 s (8 atoms, 144 k-points) on 4 vCPUs (Intel Xeon), summing to 17 min.", "r²SCAN single point, 30 runs (16 atoms, 72 k-points): 10 to 48 s each on 16 vCPUs, summing to 9.4 min.", "r²SCAN DFPT permittivity and Born charges with their ground state (4 atoms, 240 k-points, further k-points of its own for the field's response): 57 s on 4 vCPUs (Intel Xeon).", "phonopy, phonon spectrum and thermal properties from given force constants (4 atoms): 2 s on 4 vCPUs (AMD EPYC).", "phonopy, phonon density of states from given force constants (4 atoms): 2 s on 4 vCPUs (AMD EPYC).", "phonopy, phonon dispersion from given force constants (4 atoms): 2 s on 4 vCPUs (AMD EPYC).", "Together these used 3.7 vCPU-hours."]}}